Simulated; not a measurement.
{"formula": "ZnGa2Se4", "space_group": "I-4", "property": "vacancy", "of": {"defect": "Ga vacancy", "site": ["Ga", "2c", 0, 0.5, 0.25], "charge": 0}, "method": {"name": "r²SCAN supercell, relaxed in a fixed cell", "program": "dft", "known_error": "In 25 pure metals the vacancy's energy was 0.3 eV from the measured one on average and up to 1.1 eV off, and five vacancies other than O's in compounds with a gap were 0.2 to 1.1 eV too low; no alloy or metallic compound was checked, and of magnetic compounds only two oxides, whose O vacancies were 0.3 and 0.9 eV too high."}, "notes": ["It is in a supercell of 63 atoms that repeats every 10.9 Å.", "In the compound the chemical potential of Ga is at most its element's, and wherever it is lower, the vacancy costs less by as much.", "Only the neutral defect was calculated, though in a crystal with a gap a charged one may cost less.", "An element's sites are numbered in the order in which the structure lists them.", "The remaining notes are on the crystal's structure and ground state.", "The gap in r²SCAN is typically 20 to 30% too narrow, by our tests."], "values": {"formation_energy_with_its_atom_put_in_its_element_eV": 3.51, "the_same_with_no_atom_moved_eV": 4.75, "element_as": "α-Ga (space group Cmce)", "change_of_net_moment_muB": 1.0}, "structure": {"cell": {"a": 5.569, "c": 10.929}, "sites": [["Zn", "2a", 0, 0, 0], ["Ga", "2b", 0, 0, 0.5], ["Ga", "2c", 0, 0.5, 0.25], ["Se", "8g", 0.2362, 0.257, 0.6322]], "relaxed_in": "r²SCAN", "starting_structure": "a calculated one from the Materials Project"}, "ground_state": {"method": "r²SCAN", "program": "dft", "energy_above_hull_meV_per_atom": 0, "magnetic_order": "none"}, "notes_on_the_results": {"notes": ["Of the sites that DFT relaxed, the cheapest is Ga2.", "Relaxing moves the nearest atoms: 4 Se by 0.30 to 0.51 Å inwards. The distances that shorten by 0.4 Å or more, to under 3.6 Å, are 1 Se–Se from 4.10 to 2.43 Å and 1 Se–Se from 4.10 to 3.20 Å.", "The crystal's gap in r²SCAN is 2.04 eV, and the vacancy leaves 1.0 empty states in it, about 1.2 eV above the valence band, and 2.0 empty states in it, about 1.7 eV above the valence band. Its filled levels lie up to about 0.3 eV above the valence band.", "A learned potential (PET-OMat) gave DFT its first guesses. It also pushed the atoms around this vacancy to look for other minima, and the lowest that it reached in that way led DFT to the form that counts. Such a search can miss a still lower one. Three further starting structures for DFT, on one of the sites, had a new bond between two of the vacancy's anions, or one anion moved into the empty site. Those gave no clearly lower form. Also relaxed: Ga2 from its first guess, 0.36 eV higher (its largest move is Se's 0.69 Å, its shortest new contact is Se–Se at 2.76 Å and its highest filled level lies about 0.8 eV above the valence band); Ga1, 1.06 eV higher (its largest move is Se's 0.10 Å)."]}, "run_times": {"this_property": ["The learned potential PET-OMat, relaxations of a supercell with a vacancy (62 atoms, 2 defect positions): 36 s on 16 vCPUs (AMD EPYC).", "r²SCAN relaxation in a fixed cell, 15 runs (4 k-points): from 30 s (62 atoms, 5 steps) to 2.4 min (62 atoms, 13 steps) on 16 vCPUs, summing to 17 min.", "r²SCAN single point, 19 runs (62 atoms, spin-polarised): from 30 s (4 k-points) to 4.6 min (3×3×3 k-mesh) on 16 vCPUs, summing to 21 min.", "r²SCAN single point, 2 runs (7 atoms): 3 s (36 k-points) and 8 s (243 k-points) on 4 vCPUs.", "Together these used 10 vCPU-hours.", "Its runs, timed or not, include those on the perfect crystal, but not any shared ones behind its element's energy."]}}